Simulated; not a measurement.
{"formula": "RhBO3", "space_group": "R-3c", "property": "Seebeck coefficient against doping and temperature", "of": {"carriers": "holes"}, "method": {"name": "Boltzmann equation at a constant relaxation time, on HSE06's bands with spin–orbit coupling, as our own script fitted them to its levels and r²SCAN's", "program": "The DFT code and BoltzTraP2 26.3.1"}, "notes": ["BoltzTraP2 interpolated the bands from 165 k-points that symmetry leaves distinct, and misses further points near the edges by about 1 meV.", "Each mass is that of one parabolic band with as many holes and the same conductivity or Seebeck coefficient.", "The values without an axis are for grains of all orientations side by side.", "While one sign of carrier conducts, the coefficient depends on how the relaxation time changes with energy, and not on its length. The second set of values has scattering in proportion to the density of states, which in doped crystals missed measurements by more, nearly always falling short, and sometimes had the wrong sign.", "Doping only moves the Fermi level in the static crystal's bands, which is crude at 10²¹ per cm³. Phonon drag and polarons are left out, and whether the crystal can be so doped or so heated isn't calculated.", "The remaining notes are on the crystal's structure and ground state.", "In our tests on compounds of Rh, Ir, Pd, Pt or Au with oxygen or a halogen, the gap in r²SCAN was typically 30 to 50% narrower than HSE06's, which may itself be too wide."], "caution": "Some of these results are doubtful; see the notes after them.", "values": {"net_doping_per_cm3": [1e+18, 1e+19, 1e+20, 1e+21], "seebeck_coefficient_microvolt_per_K": {"300 K": [795, 596, 398, 204], "600 K": [856, 658, 460, 262], "900 K": [890, 691, 493, 295]}, "seebeck_coefficient_with_scattering_by_density_of_states_microvolt_per_K": {"300 K": [764, 566, 370, 190], "600 K": [844, 646, 448, 252], "900 K": [882, 684, 486, 288]}, "seebeck_coefficient_by_axis_microvolt_per_K": {"a": {"300 K": [807, 609, 411, 216], "600 K": [864, 665, 467, 268], "900 K": [891, 693, 494, 295]}, "c": {"300 K": [778, 580, 382, 187], "600 K": [845, 647, 448, 252], "900 K": [887, 689, 491, 294]}}, "conductivity_over_relaxation_time_1e18_per_ohm_m_s": {"300 K": [0.0072, 0.072, 0.72, 6.8], "600 K": [0.006, 0.06, 0.6, 5.9], "900 K": [0.0053, 0.053, 0.53, 5.2]}, "conductivity_over_relaxation_time_by_axis_1e18_per_ohm_m_s": {"a": {"300 K": [0.0061, 0.061, 0.61, 6.0], "600 K": [0.0055, 0.055, 0.55, 5.5], "900 K": [0.005, 0.05, 0.5, 4.9]}, "c": {"300 K": [0.0095, 0.095, 0.94, 8.6], "600 K": [0.007, 0.07, 0.7, 6.7], "900 K": [0.006, 0.06, 0.6, 5.8]}}, "fermi_level_below_the_valence_band_top_eV": {"300 K": [-0.18, -0.12, -0.06, 0.01], "600 K": [-0.41, -0.29, -0.17, -0.05], "900 K": [-0.66, -0.48, -0.3, -0.11]}, "conductivity_mass_in_electron_masses": {"300 K": [3.9, 3.9, 3.9, 4.1], "600 K": [4.7, 4.7, 4.7, 4.8], "900 K": [5.3, 5.3, 5.3, 5.4]}, "seebeck_mass_in_electron_masses": {"300 K": [10, 10, 10, 9.9], "600 K": [8.3, 8.3, 8.3, 8.1], "900 K": [7.2, 7.2, 7.2, 7.0]}, "highest_power_factor_over_relaxation_time_1e10_W_per_m_K2_s": {"300 K": 28, "600 K": 40, "900 K": 45}, "doping_at_that_power_factor_per_cm3": {"300 K": 1e+21, "600 K": 1e+21, "900 K": 1e+21}, "seebeck_coefficient_at_that_power_factor_microvolt_per_K": {"300 K": 204, "600 K": 262, "900 K": 295}, "gap_of_these_bands_eV": 3.13}, "structure": {"cell": {"a": 4.651, "c": 14.433}, "sites": [["Rh", "6b", 0, 0, 0], ["B", "6a", 0, 0, 0.25], ["O", "18e", 0.295, 0, 0.25]], "relaxed_in": "r²SCAN", "starting_structure": "a calculated one from the Materials Cloud three-dimensional crystals database, as copied in the data set Massive Atomic Diversity"}, "ground_state": {"method": "r²SCAN", "program": "dft", "energy_above_hull_meV_per_atom": 0, "magnetic_order": "none"}, "notes_on_the_results": {"notes": ["The bands are r²SCAN's, corrected by a fit to HSE06's own levels at 51 k-points. Near the edges the fit misses a point that is left out of it by about 4 meV, on average.", "The bands have a gap of 3.13 eV, against a gap of 1.58 eV in r²SCAN with spin–orbit coupling.", "Within 0.3 eV of their top, the valence bands have maxima at a point near k = (0.25, 0.37, 1) (6 valleys), at the zone-boundary point k = (0, 0.5, 1) (3 valleys, 0.20 eV lower) and at a point near k = (0.27, 0.27, 1.5) (6 valleys, 0.20 eV lower). Here k is in the reciprocal axes of the conventional cell. Valleys with a barrier of under 15 meV between them count as one.", "The highest power factor is sought among the dopings of 10¹⁷ to 10²¹ per cm³ that give the coefficient the carriers' own sign, and leave the Fermi level within 0.5 eV of the gap. At 300, 600 and 900 K it is still rising at one of those limits."], "on_the_method": {"known_error": "In our only tests with gaps over 1 eV in r²SCAN, on three oxides and TiCoSb, whose gaps reach 2.2 eV, it fell short of all 14 measured coefficients, typically by a third."}}, "run_times": {"this_property": ["r²SCAN+SOC single point with band energies, 2 runs (10 atoms, 100 k-points): 8 s (bands at 55 k-points) and 20 s (bands at 168 k-points) on 16 vCPUs (AMD EPYC).", "r²SCAN+SOC single point with band energies, 2 runs (10 atoms, 100 k-points): 10 s (bands at 4 k-points) and 11 s (bands at 13 k-points) on 4 vCPUs (AMD EPYC).", "Gaussian-process model of a hybrid's correction to the bands, 3 runs: 1 to 2 s each on 4 vCPUs (AMD EPYC), summing to 4 s.", "HSE06+SOC single point with band energies, 2 runs (10 atoms, 4×4×4 k-mesh, light settings): 49 s (bands at 17 k-points) and 50 s (bands at 21 k-points) on 16 vCPUs (AMD EPYC).", "BoltzTraP2, band interpolation and Boltzmann transport (10 atoms, 9 bands, 165 irreducible k-points): 6 s on 4 vCPUs (AMD EPYC).", "BoltzTraP2, band interpolation and search for valleys (10 atoms, 9 bands, 165 irreducible k-points): 3 s on 4 vCPUs (AMD EPYC).", "Together these used 36 vCPU-minutes."]}}